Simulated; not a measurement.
{"formula": "BaZn6Ga12", "space_group": "R-3m", "property": "plasma frequency and Fermi velocity", "method": {"name": "r²SCAN", "program": "The DFT code and BoltzTraP2 26.3.1", "known_error": "In our tests on 28 metals, its plasma frequencies missed the measured ones by 13% in the median and were mostly too high, most of all in the magnets Fe and FeSn, at 1.7 and 2.6 times the measured."}, "notes": ["BoltzTraP2 interpolated the bands from 3588 irreducible k-points. The sums over the Fermi surface are at 300 K, without spin–orbit coupling. The plasma frequency is Drude's, unscreened. All electrons are taken to have one mean free path λ, which isn't calculated. Correlations that make electrons heavier are left out."], "values": {"plasma_frequency_eV": 5.17, "rms_fermi_velocity_1e5_m_per_s": 7.77, "resistivity_times_mean_free_path_1e-16_ohm_m2": 15.2, "lowest_plasma_frequency_eV": 4.96, "highest_plasma_frequency_eV": 5.57, "resistivity_times_mean_free_path_along_best_axis_1e-16_ohm_m2": 13.6, "resistivity_times_mean_free_path_along_worst_axis_1e-16_ohm_m2": 16.1}, "structure": {"cell": {"a": 12.101, "c": 8.538}, "sites": [["Ba", "3a", 0, 0, 0], ["Zn", "18h", 0.1677, 0.8323, 0.5528], ["Ga", "18g", 0.3961, 0, 0.5], ["Ga", "18h", 0.0768, 0.9232, 0.3537]], "relaxed_in": "r²SCAN", "starting_structure": "a calculated one from the Alexandria database"}, "ground_state": {"method": "r²SCAN", "program": "dft", "energy_above_hull_meV_per_atom": 140, "magnetic_order": "none"}, "notes_on_the_results": {"notes": ["The plasma frequency is 4.96 eV in the ab plane and 5.57 along c, with a root mean square of 5.17. On their own k-mesh, these sums have 0.32 states per eV and atom at the Fermi level.", "The resistivity times λ is 16.1 × 10⁻¹⁶ Ω m² in the ab plane and 13.6 along c, with a harmonic mean of 15.2."]}, "run_times": {"this_property": ["r²SCAN single point with band energies, 13 runs (19 atoms, 175 k-points): from 21 s (bands at 32 k-points) to 3.6 min (bands at 1,313 k-points) on 16 vCPUs (Intel Xeon), summing to 23 min.", "BoltzTraP2, band interpolation and Boltzmann transport, 5 runs (19 atoms): from 6 s (10 bands, 32 irreducible k-points) to 18 s (11 bands, 1,313 irreducible k-points) on 4 vCPUs (AMD EPYC), summing to 52 s.", "BoltzTraP2, band interpolation and Boltzmann transport (19 atoms, 11 bands, 3,588 irreducible k-points): 49 s on 32 vCPUs (AMD EPYC).", "Together these used 6.7 vCPU-hours."]}}